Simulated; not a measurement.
{"material": "amorphous SiO₂/largely crystalline HfO₂ with an oxide layer of U", "family": "dipole layers between amorphous silica and largely crystalline hafnia", "design": {"dopant": "U", "codopant": null, "share": 50}, "added_cations_1e14_per_cm2": {"U": 7.26}, "method": "Learned potentials made this structure. NEP89 quenched the two films, and PET-MAD relaxed them, and then, with every mass set to 25 u, melted the middle of the stack at 5000 K, held it at 3200 K for 4.5 ps, cooled it to 1400 K in 9 ps and then to 100 K, and relaxed it. r²SCAN at 500 eV (PAW, Γ point, dipole correction) then relaxed it for up to 12 steps, towards 0.12 eV/Å. Atoms tagged 0 stayed where the potentials put them, and those tagged 2 moved as one body. The undoped stacks' and crystalline oxides' values were calculated beforehand in the DFT code, with the same PAW files. A threshold shift is the vacuum step of a blank, which is the same stack with a layer of HfO₂, less this stack's.", "check_against_measurements": "This method missed its check: for six elements, differences between mean shifts were 0.32 V off, where 0.25 was allowed and predicting no change gives 0.44. That supports a large change's direction, and not its size. The other quantities are unchecked. No measured shift was compared for U.", "limits": "There is no silicon channel, gate metal or fixed charge, and the layer was put at the interface by hand. The potentials have no explicit long-range electrostatics. PET-MAD's energies favour large dipoles more than r²SCAN's do, so it probably exaggerates differences between layers. The slab's free faces can set its gap. The melt's height is fixed by an assumed volume for each oxide, which the added thickness mostly repeats.", "note": "This is one small glass. Its step scatters from glass to glass by 0.6 to 1.2 V, depending on the layer, so only the mean of many is a prediction. A state's shares are as the DFT code divides it among the atoms, and another division would give other shares.", "zero_of_the_shifts": "The blank only adds HfO₂ to HfO₂, which should shift nothing, yet its vacuum step lies 0.26 ± 0.05 V from that of the stack with no layer, for an unknown cause. So the zero of these shifts is unsure by about that much, and those from the blank were mostly more negative than the measured ones.", "threshold_shift_of_all_cells_V": {"mean": -0.264, "standard_error": 0.067, "cells": 119, "mean_from_the_stack_with_no_layer": -0.005}, "r2SCAN": {"vacuum_step_hafnia_less_silica_eV": -1.546, "slab_gap_eV": 1.749, "highest_filled_state_shares": {"O": 0.75, "Si": 0.01, "Hf": 0.0, "U": 0.24}, "lowest_empty_state_shares": {"O": 0.12, "Si": 0.0, "Hf": 0.01, "U": 0.87}, "threshold_shift_V": -0.377, "largest_force_left_eV_per_angstrom": 1.175, "dopants": {"U": {"effective_coordination_number": 5.0, "oxygen_bond_angstrom": 2.039, "share_of_its_oxygens_on_Si": 0.2, "share_of_its_oxygens_on_Hf": 0.49}}, "Si_O_Si_bridges": 44, "oxygens_on_one_Si": 8, "O_O_bonds": 0}, "structure_from_the_learned_potentials": {"cell_angstrom": [10.5, 10.5, 30.0], "elements": "O O O O O Si O Si O O O O Si O Si O Si O Si O O O O Si O Si Si Si O Si O O O Si O Si Si O Si Si O O Si O O Si O Si O O O O O O O Si Si O O O O Si O O O O O O Si O O Si O O O O Hf O Hf Hf Hf Hf O O O O O O O Hf O O O O O O Hf O Hf Hf O O O O O O Hf O O O O Hf O Hf O O O Hf O Hf O O O O Hf O O O O O Hf Hf Hf O O Hf Hf O O Hf O Hf Hf Hf O O O O O O O O U U U O U O U O O O O O U O O O O U U O O O O O", "tags": "11101000101010011001111111101001000111111101001000110011101000000100001011211122222121222121112122121111212211212121222222112212221211111211211211111111111111111111111111111111", "positions_angstrom": [[4.947, 0.511, 10.383], [2.548, 7.436, 9.355], [5.296, 6.731, 10.307], [7.817, 4.798, 7.783], [9.168, 4.892, 9.902], [1.522, 1.25, 6.032], [5.402, 3.393, 7.526], [4.64, 0.647, 6.164], [3.033, 6.204, 11.548], [2.52, 8.545, 5.212], [4.032, 4.565, 9.579], [1.077, 5.396, 6.513], [5.766, 0.051, 9.054], [9.558, 6.74, 7.744], [8.636, 4.002, 6.627], [9.627, 1.024, 9.224], [1.836, 6.843, 10.655], [3.071, 0.876, 5.918], [10.462, 2.067, 8.386], [5.883, 6.375, 17.558], [7.344, 8.584, 14.825], [7.676, 6.978, 9.37], [2.918, 0.587, 12.079], [0.261, 3.263, 13.422], [0.03, 3.992, 11.995], [1.708, 0.64, 13.162], [6.431, 7.806, 9.937], [1.106, 8.886, 5.93], [2.286, 0.77, 17.49], [4.436, 5.568, 5.531], [0.708, 10.421, 5.47], [0.578, 3.051, 9.548], [4.964, 9.688, 5.53], [10.241, 6.297, 6.325], [1.336, 2.779, 5.427], [8.073, 2.108, 13.02], [4.343, 5.544, 10.844], [8.257, 1.246, 11.652], [3.65, 10.216, 10.951], [8.58, 0.426, 10.29], [0.91, 7.97, 11.329], [5.054, 4.672, 11.978], [2.011, 4.146, 6.059], [0.492, 10.323, 12.476], [1.316, 8.785, 7.556], [4.153, 4.334, 8.011], [1.041, 5.564, 10.127], [5.995, 3.208, 6.002], [0.04, 7.7, 5.547], [4.352, 5.691, 7.152], [9.261, 9.51, 10.719], [7.573, 3.604, 12.664], [7.597, 3.036, 5.896], [9.241, 5.176, 5.658], [2.801, 9.968, 9.552], [0.092, 4.318, 10.422], [10.269, 8.987, 11.898], [9.753, 3.099, 7.368], [9.456, 10.115, 14.965], [5.626, 4.54, 5.137], [3.855, 8.33, 7.451], [4.02, 8.399, 5.822], [4.667, 7.1, 5.085], [5.421, 1.825, 5.398], [1.115, 1.322, 7.578], [5.869, 8.927, 8.909], [2.792, 3.655, 7.412], [5.012, 0.698, 7.748], [2.661, 8.774, 8.474], [3.067, 4.83, 5.017], [4.123, 8.872, 11.724], [8.626, 5.834, 8.713], [6.389, 3.386, 17.2], [5.706, 0.166, 21.298], [2.231, 1.896, 24.981], [2.267, 0.17, 21.264], [5.635, 6.667, 19.646], [2.254, 2.881, 20.976], [7.48, 8.293, 24.554], [2.229, 5.707, 23.459], [0.48, 8.294, 24.557], [0.48, 3.043, 24.556], [7.481, 6.82, 23.166], [9.201, 0.151, 21.291], [0.48, 9.545, 22.972], [0.488, 0.051, 19.382], [0.481, 1.572, 23.167], [5.731, 7.148, 24.98], [0.481, 4.295, 22.974], [2.197, 1.324, 19.52], [9.228, 9.587, 24.928], [7.07, 1.46, 14.128], [5.655, 0.751, 17.173], [5.739, 3.97, 14.804], [9.229, 1.896, 24.98], [0.53, 7.731, 19.373], [3.981, 8.293, 24.558], [7.479, 1.571, 23.166], [6.021, 2.111, 15.674], [5.729, 5.707, 23.458], [4.046, 2.512, 19.201], [4.092, 1.651, 15.349], [5.776, 5.403, 21.297], [7.5, 5.161, 19.281], [2.23, 7.147, 24.983], [3.938, 7.804, 19.356], [5.729, 0.458, 23.456], [9.23, 7.146, 24.982], [3.933, 5.316, 19.42], [1.926, 0.035, 14.682], [3.978, 4.293, 22.975], [0.488, 9.21, 20.869], [7.48, 9.544, 22.971], [2.264, 6.653, 19.705], [3.978, 9.543, 22.973], [5.732, 2.858, 21.047], [2.228, 9.588, 24.931], [2.229, 0.458, 23.457], [0.48, 6.821, 23.168], [9.23, 0.458, 23.455], [5.73, 1.897, 24.981], [5.729, 4.339, 24.933], [7.454, 7.704, 19.442], [9.246, 5.423, 21.251], [7.48, 3.043, 24.557], [3.98, 1.571, 23.168], [2.142, 5.423, 21.306], [3.98, 6.82, 23.17], [7.478, 4.294, 22.974], [2.227, 4.338, 24.934], [7.499, 3.933, 20.9], [9.23, 5.707, 23.458], [7.462, 9.189, 20.894], [0.501, 2.549, 19.216], [7.28, 0.496, 9.326], [3.983, 9.241, 20.885], [4.003, 3.947, 20.844], [9.229, 4.336, 24.93], [5.688, 8.127, 21.151], [9.297, 1.349, 19.58], [5.73, 9.589, 24.93], [0.492, 3.974, 20.787], [9.259, 6.692, 19.6], [3.98, 3.042, 24.558], [1.492, 2.234, 13.31], [9.472, 8.194, 13.038], [9.493, 2.311, 13.773], [7.378, 0.003, 19.356], [9.112, 3.926, 16.757], [4.05, 0.028, 19.314], [9.008, 6.446, 17.475], [7.772, 5.884, 15.148], [5.756, 8.532, 13.07], [6.444, 5.186, 13.462], [7.349, 5.19, 17.092], [2.021, 5.304, 16.91], [9.122, 8.01, 15.133], [0.584, 2.316, 16.213], [5.761, 1.327, 19.313], [5.126, 6.91, 13.973], [9.109, 1.062, 17.586], [9.25, 8.141, 21.104], [0.478, 4.361, 14.593], [9.274, 2.883, 21.067], [0.37, 4.657, 16.681], [7.151, 6.627, 12.508], [0.094, 6.942, 15.344], [3.458, 8.751, 16.7], [7.507, 2.479, 19.374], [3.696, 10.419, 16.131], [0.175, 0.459, 16.436], [4.889, 9.751, 14.32], [2.243, 8.108, 21.165], [0.033, 9.152, 16.914], [6.746, 8.733, 11.281], [0.464, 5.224, 19.157]]}, "structure_after_r2SCAN": {"cell_angstrom": [10.5, 10.5, 30.0], "elements": "O O O O O Si O Si O O O O Si O Si O Si O Si O O O O Si O Si Si Si O Si O O O Si O Si Si O Si Si O O Si O O Si O Si O O O O O O O Si Si O O O O Si O O O O O O Si O O Si O O O O Hf O Hf Hf Hf Hf O O O O O O O Hf O O O O O O Hf O Hf Hf O O O O O O Hf O O O O Hf O Hf O O O Hf O Hf O O O O Hf O O O O O Hf Hf Hf O O Hf Hf O O Hf O Hf Hf Hf O O O O O O O O U U U O U O U O O O O O U O O O O U U O O O O O", "tags": "11101000101010011001111111101001000111111101001000110011101000000100001011211122222121222121112122121111212211212121222222112212221211111211211211111111111111111111111111111111", "positions_angstrom": [[4.97, 0.488, 10.378], [2.593, 7.419, 9.343], [5.315, 6.713, 10.426], [7.817, 4.798, 7.783], [9.169, 4.923, 9.924], [1.522, 1.25, 6.032], [5.402, 3.393, 7.526], [4.64, 0.647, 6.164], [3.021, 6.162, 11.544], [2.52, 8.545, 5.212], [4.048, 4.56, 9.581], [1.077, 5.396, 6.513], [5.753, 0.021, 9.028], [9.558, 6.74, 7.744], [8.636, 4.002, 6.627], [9.633, 0.956, 9.135], [1.853, 6.801, 10.609], [3.071, 0.876, 5.918], [10.462, 2.067, 8.386], [5.755, 5.518, 17.317], [7.29, 8.496, 14.696], [7.638, 6.953, 9.341], [2.937, 0.526, 12.067], [0.24, 3.183, 13.374], [0.024, 3.987, 11.991], [1.649, 0.562, 13.033], [6.419, 7.781, 9.926], [1.106, 8.886, 5.93], [1.966, 0.088, 17.266], [4.436, 5.568, 5.531], [0.708, 10.421, 5.47], [0.543, 3.01, 9.586], [4.964, 9.688, 5.53], [10.241, 6.297, 6.325], [1.336, 2.779, 5.427], [8.059, 1.95, 12.94], [4.33, 5.503, 10.856], [8.294, 1.171, 11.542], [3.681, 10.179, 10.93], [8.592, 0.349, 10.181], [0.917, 7.923, 11.266], [5.006, 4.563, 11.98], [2.011, 4.146, 6.059], [0.451, 10.304, 12.268], [1.316, 8.785, 7.556], [4.153, 4.334, 8.011], [1.079, 5.511, 10.08], [5.995, 3.208, 6.002], [0.04, 7.7, 5.547], [4.352, 5.691, 7.152], [9.243, 9.408, 10.571], [7.501, 3.452, 12.634], [7.597, 3.036, 5.896], [9.241, 5.176, 5.658], [2.804, 9.959, 9.557], [0.086, 4.31, 10.414], [10.246, 8.93, 11.761], [9.753, 3.099, 7.368], [9.462, 10.076, 14.7], [5.626, 4.54, 5.137], [3.855, 8.33, 7.451], [4.02, 8.399, 5.822], [4.667, 7.1, 5.085], [5.421, 1.825, 5.398], [1.115, 1.322, 7.578], [5.81, 8.888, 8.925], [2.792, 3.655, 7.412], [5.012, 0.698, 7.748], [2.661, 8.774, 8.474], [3.067, 4.83, 5.017], [4.159, 8.827, 11.688], [8.626, 5.834, 8.713], [6.252, 2.575, 17.168], [5.57, -0.725, 21.034], [2.081, 0.966, 24.765], [2.15, -0.762, 21.062], [5.535, 5.776, 19.465], [2.13, 1.956, 20.829], [7.331, 7.364, 24.338], [2.079, 4.777, 23.243], [0.33, 7.365, 24.341], [0.331, 2.113, 24.34], [7.331, 5.89, 22.95], [9.0, -0.768, 21.089], [0.33, 8.615, 22.756], [0.325, -0.868, 19.224], [0.331, 0.642, 22.95], [5.582, 6.218, 24.764], [0.331, 3.365, 22.758], [2.037, 0.434, 19.38], [9.078, 8.658, 24.712], [7.072, 1.187, 13.968], [5.547, 0.017, 16.902], [5.852, 3.581, 14.873], [9.079, 0.966, 24.764], [0.375, 6.774, 19.192], [3.831, 7.363, 24.341], [7.329, 0.641, 22.95], [5.9, 1.567, 15.531], [5.58, 4.777, 23.242], [3.875, 1.631, 19.001], [3.921, 1.306, 15.374], [5.64, 4.488, 21.096], [7.352, 4.338, 19.093], [2.08, 6.217, 24.766], [3.845, 6.926, 19.084], [5.579, -0.472, 23.24], [9.08, 6.216, 24.766], [3.865, 4.424, 19.204], [1.764, -0.147, 14.525], [3.828, 3.363, 22.759], [0.365, 8.257, 20.66], [7.33, 8.614, 22.754], [2.186, 5.745, 19.337], [3.828, 8.613, 22.757], [5.568, 1.952, 20.816], [2.078, 8.658, 24.714], [2.08, -0.472, 23.241], [0.331, 5.891, 22.951], [9.08, -0.471, 23.239], [5.58, 0.968, 24.765], [5.58, 3.409, 24.716], [7.32, 6.868, 19.199], [9.085, 4.499, 21.079], [7.33, 2.113, 24.341], [3.83, 0.641, 22.951], [1.976, 4.506, 20.992], [3.83, 5.89, 22.954], [7.328, 3.364, 22.757], [2.077, 3.408, 24.717], [7.349, 3.062, 20.689], [9.08, 4.778, 23.242], [7.327, 8.316, 20.666], [0.36, 1.594, 19.166], [7.281, 0.425, 9.244], [3.839, 8.336, 20.641], [3.835, 3.063, 20.634], [9.08, 3.407, 24.714], [5.55, 7.226, 20.944], [9.148, 0.477, 19.448], [5.581, 8.659, 24.714], [0.34, 3.055, 20.627], [9.085, 5.792, 19.458], [3.83, 2.113, 24.342], [1.472, 2.15, 13.267], [9.447, 8.138, 12.904], [9.48, 2.199, 13.685], [7.241, -0.864, 19.086], [8.743, 3.352, 16.348], [3.904, -0.842, 19.046], [9.054, 5.644, 17.318], [7.607, 5.628, 15.005], [5.76, 8.298, 12.988], [6.351, 4.966, 13.483], [7.211, 4.417, 16.845], [1.823, 5.194, 17.253], [9.041, 7.808, 14.954], [0.637, 2.352, 16.501], [5.615, 0.467, 19.12], [5.014, 6.719, 13.898], [9.015, 0.576, 17.373], [9.092, 7.235, 20.926], [0.438, 4.209, 14.604], [9.1, 1.969, 20.918], [0.214, 4.256, 16.704], [7.047, 6.526, 12.531], [-0.025, 6.742, 15.026], [3.281, 8.224, 16.234], [7.365, 1.596, 19.221], [3.557, 9.959, 15.925], [0.026, 0.235, 16.165], [4.874, 9.589, 14.208], [2.141, 7.2, 20.877], [-0.279, 8.8, 16.554], [6.789, 8.703, 11.263], [0.087, 4.197, 18.923]]}, "run_times": ["melt and quench of 2 cells with the learned potential PET-MAD, 64 runs (176 atoms): 2,322 to 5,152 s each on 4 vCPUs (AMD EPYC, Intel Xeon).", "r²SCAN relaxation, 127 runs (176 atoms): 468 to 9,899 s each on 16 vCPUs (AMD EPYC, Intel Xeon).", "HSE06 single point, 4 runs (176 atoms): 691 to 1,403 s each on 16 vCPUs (AMD EPYC, Intel Xeon)."]}